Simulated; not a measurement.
{"title": "Ge in place of Ga, by its depth in H-covered GaN(000-1)", "sort": "surface segregation", "process": "epitaxy on GaN from the vapour, or its doping, pretreatment or contamination", "equation": "Ge (deep) + Ga (shallow) → Ge (shallow) + Ga (deep)", "surface": "H-covered GaN(000-1): the face that ends in N. Three top atoms in four bear H.", "series": [{"series": "surface segregation, as the dopant changes (its sublattice: cation sites; crystal: GaN; face: (000-1); cover: H; with one top atom in four uncovered)", "what_changes": "the dopant", "here": "Ge"}, {"series": "surface segregation, as the face changes (dopant: Ge; its sublattice: cation sites; crystal: GaN; cover: H)", "what_changes": "the face", "here": "(000-1), with one top atom in four uncovered"}], "method": {"slab": "The slab has 10 atomic layers, and was built at the bulk's r²SCAN+rVV10 lattice constants. Its lowest two layers are held, as is the underside's ending of H on three dangling bonds in four and NH₃ on the fourth. The top's reconstruction and cover were chosen, and weren't tested against others. The dopant was relaxed from the lattice's sites, and from those with four neighbours in the lattice also with one bond stretched. No other form, such as an interstitial, was searched for. For this record DFT relaxed all but the 45 held atoms of the slab's 150 (Ga₅₉GeN₆₃H₂₇), in a periodic cell of 11.01 by 11.01 Å at 120° (1.05 nm²) that is 27.5 Å high.", "dft": "Plane-wave PAW DFT in our DFT code, with a cutoff of 510 eV (around which the plane waves fade out), a 2×2 mesh of k-points shifted from Γ by 0.5 and 0.5 of a step, Gaussian smearing of 0.02 eV and a dipole correction. Structures were converged on r²SCAN+rVV10's own forces, to 0.03 eV/Å unless a doubt says otherwise, by our optimiser, in which a learned potential only chooses the next point. Each energy is then a single point with a search for lower electronic states, magnetic ones included. The values in HSE06-D3(BJ), rev-vdW-DF2 and RPBE are such single points on r²SCAN+rVV10's structures, and not those methods' own minima or saddles. RPBE has no dispersion term, so can put a state that dispersion binds, as it does a large adsorbed molecule, far too high.", "search": "Each slab was relaxed by DFT from the built lattice, with no search for rebuilt forms, so a lower form may exist.", "warnings": "The optimiser's points go through the program's interface for dynamics, which can warn of a trajectory's energy whenever the search jumps to an unrelated structure. A real change of electronic state at a given structure shows against its single point, and is then listed as a doubt."}, "known_errors": ["This sort of step missed our check against measurements. Against 6 measured segregation enthalpies on Si(001) and Ge(001), r²SCAN+rVV10 was off by 0.29 eV on average (53% of their mean size), and too low in 4. On the same structures the error was 0.30 eV (53%) in HSE06-D3(BJ), 0.26 eV (47%) in rev-vdW-DF2, 0.28 eV (51%) in RPBE. Of 9 differences over 0.3 eV between those cases, r²SCAN+rVV10 had the right sign in 8, and was off by 0.39 eV (72%) on average. The references are all one laboratory's, from growth that may not have reached equilibrium, and no compound was checked.", "On our structures, mostly of non-metals, VASP's single points repeated 133 of r²SCAN+rVV10's barriers to 0.008 eV on average (1% of their mean size), and 159 reaction energies to 0.012 eV (1%). A finer k-mesh moved such values by under 0.01 eV on average (under 1%), and by 0.17 eV at most.", "Segregation energies can depend more on the k-mesh than that average, where the dopant gives a carrier. A dopant can also give its carrier to the surface's own states, and its energy then needn't have levelled off by the deep reference's layer.", "Energies are electronic ones, extrapolated to no smearing, with no zero-point, thermal or entropy terms and no spin–orbit coupling. They hold for this slab and coverage, and the slab's size wasn't varied for this case."], "doubts": ["This thin slab has an unscreened field from the crystal's polarisation, which a thick film lacks. It shifts a charged dopant's energy with depth, so these values aren't a thick film's.", "Some of these results are doubtful; see the notes after them."], "values": [{"quantity": "segregation energy to the second atomic layer", "definition": "The neutral slab's energy with the Ge atom there, less that with it in the sixth atomic layer, so it's negative where the shallower site is favoured. There is one Ge atom to 105 Å² of the face, so neither state is the dilute bulk's. Where a layer has several such sites, the lowest counts.", "eV": {"r²SCAN+rVV10": -0.04, "HSE06-D3(BJ)": -0.06, "rev-vdW-DF2": -0.06, "RPBE": -0.03}, "agreement": "The slab's 3 methods with dispersion agree on the sign, and span 0.02 eV."}, {"quantity": "segregation energy to the fourth atomic layer", "definition": "As for the value before, at this site.", "eV": {"r²SCAN+rVV10": -0.02, "HSE06-D3(BJ)": -0.03, "rev-vdW-DF2": -0.04, "RPBE": -0.04}, "agreement": "The slab's 3 methods with dispersion agree on the sign, and span 0.02 eV."}], "notes": ["HSE06-D3(BJ)'s values are less sure, since the program warned of the state “Ge in the second atomic layer” and the state “Ge in the fourth atomic layer” (density in vacuum).", "In HSE06-D3(BJ) the total moment of 3 of the states doesn't fit the number of electrons, since levels are partly filled over the k-points. A state with a gap may lie lower in that method.", "RPBE's values are less sure, since the program warned of the state “Ge in the second atomic layer” (density in vacuum)."], "states": {"about": "All of these are r²SCAN+rVV10's, unless a key names another method. An atom's number is its place in the cell, and a bonded neighbour is any atom within about 1.3 times the sum of the covalent radii, which at a saddle can be a mere contact. A slab's gap and edges are those of the whole thin slab at its k-points, surface states and underside included, so they aren't the material's own. Those points omit Γ, so they can overstate even the slab's gap, and serve only to compare states. The dipole is the whole cell's, and is positive where its positive end is on top.", "each": [{"state": "Ge in the second atomic layer", "formula": "Ga₅₉GeN₆₃H₂₇", "forms_relaxed_by_dft": 4, "bonded_neighbours_Å": {"Ge15": "N1 1.81, N27 1.88, N3 1.90, N5 1.90"}, "bader_charges_e": {"Ge15": 2.06}, "gap_eV": {"r²SCAN+rVV10": 0.0, "HSE06-D3(BJ)": 0.0}, "dipole_e_Å": -0.14, "positions_Å": "N1 1.81 0.05 19.23; N3 -0.85 1.59 19.20; N5 1.80 3.12 19.20; Ge15 0.96 1.52 18.61; N27 0.91 1.60 16.73"}, {"state": "Ge in the fourth atomic layer", "formula": "Ga₅₉GeN₆₃H₂₇", "forms_relaxed_by_dft": 4, "bonded_neighbours_Å": {"Ge37": "N27 1.89, N25 1.89, N35 1.89, N49 1.89"}, "bader_charges_e": {"Ge37": 2.04}, "gap_eV": {"r²SCAN+rVV10": 0.0, "HSE06-D3(BJ)": 0.0}, "dipole_e_Å": -0.17, "positions_Å": "N25 3.62 0.00 16.67; N27 0.94 1.54 16.67; N35 0.94 -1.54 16.68; Ge37 1.83 0.00 16.06; N49 1.83 0.00 14.17"}, {"state": "Ge in the sixth atomic layer", "formula": "Ga₅₉GeN₆₃H₂₇", "forms_relaxed_by_dft": 4, "bonded_neighbours_Å": {"Ge63": "N49 1.88, N51 1.88, N53 1.88, N75 1.89"}, "bader_charges_e": {"Ge63": 2.05}, "gap_eV": {"r²SCAN+rVV10": 0.0, "HSE06-D3(BJ)": 0.0}, "dipole_e_Å": -0.22, "positions_Å": "N49 1.80 0.05 14.08; N51 -0.86 1.59 14.07; N53 1.81 3.13 14.07; Ge63 0.92 1.59 13.45; N75 0.92 1.59 11.56"}]}, "notes_on_the_results": {"doubts": ["The program warned of the electronic state or energy of the state “Ge in the second atomic layer” (density in vacuum)."]}, "run_times": ["r²SCAN+rVV10 relaxation in our DFT code, with the learned potential PET-MAD choosing the steps, 12 runs (150 atoms): 288 to 2,300 s each on 16 vCPUs (AMD EPYC, Intel Xeon).", "r²SCAN+rVV10 single point in our DFT code, with a search for lower electronic states, 12 runs (150 atoms): 186 to 889 s each on 16 vCPUs (AMD EPYC, Intel Xeon, Intel Xeon 6975P-C).", "rev-vdW-DF2 single point in our DFT code, with a search for lower electronic states, 3 runs (150 atoms): 144 to 154 s each on 16 vCPUs (AMD EPYC).", "RPBE single point in our DFT code, with a search for lower electronic states, 3 runs (150 atoms): 158 to 263 s each on 16 vCPUs (AMD EPYC, Intel Xeon).", "HSE06-D3(BJ) single point in our DFT code, with a search for lower electronic states, 3 runs (150 atoms): 25 to 32 s each on one H100."]}